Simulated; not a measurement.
{"formula": "CuMnCr2O6", "space_group": "R3", "property": "band gap", "method": {"name": "HSE06, without phonons or spin–orbit coupling", "program": "dft", "known_error": "In our tests on 44 magnetic insulators of 3d metals, HSE06 missed the measured gap, mostly an edge of absorption, by 0.7 eV on average, and was usually too wide."}, "notes": ["The least direct gap is taken within one spin.", "HSE06's band edges were sought on its k-mesh, at points where the ground state's bands lie at or near their edges, and where its own levels pointed to a narrower gap. So a place that symmetry doesn't fix is usually taken from those bands, and is only rough.", "HSE06 can hold up moments and open a false gap in a compound that is really a metal, as many with one d electron or a mixed valence are.", "Coordinates of k are in the reciprocal axes of the conventional cell.", "The remaining notes are on the crystal's structure and ground state.", "r²SCAN binds monovalent Cu in oxides too weakly against divalent Cu and the metal, by about 0.1 eV for each Cu atom in our test against measurement. So it makes Cu₂O unstable against CuO and Cu, though the real one is stable.", "r²SCAN+U can choose the wrong magnetic order, or give one to a crystal that really has none."], "caution": "The crystal's structure or ground state is in some doubt; see the notes after the results.", "values": {"band_gap_eV": 1.92, "gap_type": "indirect", "valence_top_at": "zone-boundary point k = (0, 0, 1.5)", "conduction_bottom_at": "Γ", "least_direct_gap_eV": 2.16, "least_direct_gap_at": "near k = (0.2, −0.14, 0.73)", "sizes_of_the_largest_moments_within_atomic_spheres_μB": {"Mn": 2.74, "Cr": 2.44, "Cu": 0.74, "O": 0.12}}, "structure": {"cell": {"a": 4.974, "c": 13.543}, "sites": [["Cu", "3a", 0, 0, 0], ["Mn", "3a", 0, 0, 0.4896], ["Cr", "3a", 0, 0, 0.2924], ["Cr", "3a", 0, 0, 0.7975], ["O", "9b", 0.0124, 0.3008, 0.3951], ["O", "9b", 0.0225, 0.6732, 0.5564]], "relaxed_in": "r²SCAN+U (U = 1.7 eV on Mn and 1 eV on Cr)", "starting_structure": "a calculated one from the Alexandria database"}, "ground_state": {"method": "r²SCAN+U", "program": "dft", "energy_above_hull_meV_per_atom": 24, "band_gap_eV": 0.0, "magnetic_order": "ferrimagnetic"}, "notes_on_the_results": {"notes": ["Both edges belong to the majority spin.", "The structure was relaxed as a metal's, since r²SCAN+U leaves it no gap.", "The remaining notes are on the crystal's structure and ground state.", "In its magnetic order, a distortion strains the crystal by up to 1.6% and shifts atoms by up to 0.05 Å, which is averaged out in the structure that is given.", "The crystal comes out as a metal with its U, which suits insulators: a U favours moments, and an order of charges or orbitals that would open a gap can be missed."]}, "run_times": {"this_property": ["HSE06 single point with band energies, 3 runs (10 atoms, 180 k-points, spin-polarised): from 67 s (bands at 9 k-points) to 97 s (bands at 15 k-points) on 16 vCPUs (AMD EPYC), summing to 4.2 min."]}}